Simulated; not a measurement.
{"formula": "LiBeBO3", "space_group": "P-1", "property": "Seebeck coefficient against doping and temperature", "of": {"carriers": "electrons"}, "method": {"name": "Boltzmann equation at a constant relaxation time, on HSE06's bands with spin–orbit coupling, as our own script fitted them to its levels and r²SCAN's", "program": "The DFT code and BoltzTraP2 26.3.1", "known_error": "In our only tests with gaps over 1 eV in r²SCAN, on three oxides and TiCoSb, whose gaps reach 2.2 eV, it fell short of all 14 measured coefficients, typically by a third."}, "notes": ["BoltzTraP2 interpolated the bands from 516 k-points that symmetry leaves distinct, and misses further points near the edges by about 1 meV.", "Each mass is that of one parabolic band with as many electrons and the same conductivity or Seebeck coefficient.", "The values without an axis are for grains of all orientations side by side. In so low a symmetry the axes are the conductivity's principal ones, which are found anew at each doping and temperature.", "While one sign of carrier conducts, the coefficient depends on how the relaxation time changes with energy, and not on its length. The second set of values has scattering in proportion to the density of states, which in doped crystals missed measurements by more, nearly always falling short, and sometimes had the wrong sign.", "Doping only moves the Fermi level in the static crystal's bands, which is crude at 10²¹ per cm³. Phonon drag and polarons are left out, and whether the crystal can be so doped or so heated isn't calculated.", "The remaining notes are on the crystal's structure and ground state.", "The gap in r²SCAN is typically 20 to 30% too narrow, by our tests."], "structure": {"cell": {"a": 4.605, "b": 4.667, "c": 5.851, "alpha": 68.27, "beta": 72.17, "gamma": 61.12}, "sites": [["Li", "2i", 0.2441, 0.1299, 0.1617], ["Be", "2i", 0.142, 0.2733, 0.6568], ["B", "2i", 0.4293, 0.598, 0.7313], ["O", "2i", 0.1692, 0.9016, 0.7404], ["O", "2i", 0.2434, 0.4224, 0.3398], ["O", "2i", 0.3755, 0.3108, 0.7927]], "relaxed_in": "r²SCAN", "starting_structure": "a measured one from the Crystallography Open Database"}, "values": {"net_doping_per_cm3": [1e+18, 1e+19, 1e+20, 1e+21], "seebeck_coefficient_microvolt_per_K": {"300 K": [-440, -246, -89, -38], "600 K": [-534, -338, -159, -71], "900 K": [-602, -405, -220, -103]}, "seebeck_coefficient_with_scattering_by_density_of_states_microvolt_per_K": {"300 K": [-388, -199, -54, 46], "600 K": [-475, -280, -101, 33], "900 K": [-528, -330, -142, 10]}, "seebeck_coefficient_by_axis_microvolt_per_K": {"best conducting": {"300 K": [-442, -249, -92, -41], "600 K": [-540, -344, -166, -78], "900 K": [-611, -414, -230, -113]}, "second": {"300 K": [-440, -246, -89, -40], "600 K": [-534, -338, -159, -71], "900 K": [-602, -405, -220, -100]}, "third": {"300 K": [-435, -242, -81, -7], "600 K": [-520, -323, -139, -27], "900 K": [-576, -379, -190, -60]}}, "conductivity_over_relaxation_time_1e18_per_ohm_m_s": {"300 K": [0.044, 0.44, 4.1, 25], "600 K": [0.041, 0.41, 3.8, 23], "900 K": [0.035, 0.35, 3.3, 21]}, "conductivity_over_relaxation_time_by_axis_1e18_per_ohm_m_s": {"best conducting": {"300 K": [0.066, 0.66, 6.4, 46], "600 K": [0.063, 0.63, 6.1, 43], "900 K": [0.057, 0.57, 5.4, 39]}, "second": {"300 K": [0.036, 0.36, 3.4, 21], "600 K": [0.034, 0.33, 3.2, 20], "900 K": [0.029, 0.29, 2.7, 18]}, "third": {"300 K": [0.029, 0.29, 2.6, 7.7], "600 K": [0.026, 0.25, 2.3, 7.9], "900 K": [0.02, 0.2, 1.8, 7.5]}}, "fermi_level_above_the_conduction_band_bottom_eV": {"300 K": [-0.07, 0.0, 0.11, 0.38], "600 K": [-0.19, -0.07, 0.08, 0.35], "900 K": [-0.35, -0.17, 0.04, 0.31]}, "conductivity_mass_in_electron_masses": {"300 K": [0.64, 0.64, 0.68, 1.1], "600 K": [0.69, 0.69, 0.73, 1.2], "900 K": [0.8, 0.8, 0.85, 1.3]}, "seebeck_mass_in_electron_masses": {"300 K": [0.66, 0.66, 0.68, 1.3], "600 K": [0.69, 0.69, 0.72, 1.2], "900 K": [0.77, 0.78, 0.82, 1.2]}, "highest_power_factor_over_relaxation_time_1e10_W_per_m_K2_s": {"300 K": 3.5, "600 K": 12, "900 K": 23}, "doping_at_that_power_factor_per_cm3": {"300 K": 1e+21, "600 K": 1e+21, "900 K": 1e+21}, "seebeck_coefficient_at_that_power_factor_microvolt_per_K": {"300 K": -38, "600 K": -71, "900 K": -103}, "with_a_coefficient_of_at_least_100_microvolt_per_K": {"highest_power_factor_over_relaxation_time_1e10_W_per_m_K2_s": {"300 K": 3.5, "600 K": 10}, "doping_at_that_power_factor_per_cm3": {"300 K": 5e+19, "600 K": 2e+20}, "seebeck_coefficient_at_that_power_factor_microvolt_per_K": {"300 K": -130, "600 K": -120}}, "gap_of_these_bands_eV": 8.15}, "ground_state": {"method": "r²SCAN", "program": "dft", "energy_above_hull_meV_per_atom": 10, "magnetic_order": "none"}, "notes_on_the_results": {"notes": ["The bands are r²SCAN's, corrected by a fit to HSE06's own levels at 74 k-points. Near the edges the fit misses a point that is left out of it by about 5 meV, on average.", "The bands have a gap of 8.15 eV, against a gap of 6.98 eV in r²SCAN with spin–orbit coupling.", "Within 0.3 eV of their bottom, the conduction bands have minima at Γ (one valley).", "The highest power factor is sought among the dopings of 10¹⁷ to 10²¹ per cm³ that give the coefficient the carriers' own sign, and leave the Fermi level within 0.5 eV of the gap. At 300, 600 and 900 K it is still rising at one of those limits. At 300 and 600 K its coefficient is under 100 μV/K in size, so the carriers' own conduction of heat would leave a poor thermoelectric."]}, "run_times": {"this_property": ["r²SCAN+SOC single point with band energies, 6 runs (12 atoms, 100 k-points): from 6 s (bands at 39 k-points) to 26 s (bands at 133 k-points) on 16 vCPUs, summing to 95 s.", "Gaussian-process model of a hybrid's correction to the bands, 3 runs: 3 s each on 4 vCPUs (AMD EPYC), summing to 9 s.", "HSE06+SOC single point with band energies, 2 runs (12 atoms, 48 k-points, light settings): 23 s (bands at 20 k-points) and 40 s (bands at 28 k-points) on 16 vCPUs (Intel Xeon).", "BoltzTraP2, band interpolation and Boltzmann transport (12 atoms, 9 bands, 516 irreducible k-points): 14 s on 4 vCPUs (AMD EPYC).", "BoltzTraP2, band interpolation and search for valleys (12 atoms, 9 bands, 516 irreducible k-points): 9 s on 4 vCPUs (AMD EPYC).", "Together these used 44 vCPU-minutes."]}}